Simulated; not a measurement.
{"title": "H₂O breaking the Si–N back bond of (*N)₂Si(OH)₂, with a neighbouring group of the surface as the proton's relay, on β-Si₃N₄(10-10) with 4.5 NH₂ and 4.5 NH per nm² (after 1 H₂O)", "sort": "cleavage of a back bond", "process": "chemical etching, by neutral molecules or atoms in a vacuum, with no ions, light or solvent", "equation": "(*N)₂Si(OH)₂ + H₂O(g) → (*N)Si(OH)₃ + *NH", "notation": "A star marks an atom that is bound to the rest of the solid, a dot a dangling bond, and (g) one molecule or atom in the gas.", "surface": "β-Si₃N₄(10-10) with 4.5 NH₂ and 4.5 NH per nm². On the reacting Si atom, OH took the place of NH₂. The surface had already been through (*N)₃Si(OH) + H₂O(g) → (*N)₂Si(OH)₂ + *NH. Each earlier step gave the lowest such product that a search found, whatever its barrier.", "molecules": ["H₂O, water"], "series": [{"series": "A molecule breaks one of a surface atom's bonds (the etchant: H₂O; the surface: β-Si₃N₄(10-10) with 4.5 NH₂ and 4.5 NH per nm²; the site: 1; the bond: to *N (a back bond); the atom's end groups: (OH)₂; the atom's bonds to the solid: 2; the earlier steps: 1 × H₂O)", "what_changes": "the proton's relay", "here": "a group of the surface"}, {"series": "A molecule breaks one of a surface atom's bonds (the etchant: H₂O; the proton's relay: a group of the surface; the atom's end groups: (OH)₂; the atom's bonds to the solid: 2; the earlier steps: 1 × H₂O; the kind of bond: one to the solid)", "what_changes": "the surface and its site, and where an atom has unlike bonds the one that breaks", "here": "β-Si₃N₄(10-10) with 4.5 NH₂ and 4.5 NH per nm²; site 1; (*N)₂Si(OH)₂; bond to *N (a back bond)"}, {"series": "A molecule breaks one of a surface atom's bonds (the etchant: H₂O; the proton's relay: a group of the surface; the surface: β-Si₃N₄(10-10) with 4.5 NH₂ and 4.5 NH per nm²; the site: 1; the atom's end groups at first: (OH); the kind of bond: one to the solid; the earlier steps' gas: H₂O)", "what_changes": "the number of earlier steps on that atom", "here": "1, (*N)₂Si(OH)₂, bond to *N (a back bond)"}], "method": {"slab": "The slab was cut from the bulk crystal, with six planes of Si. Its lowest layers are held at the bulk's places, and their cut bonds are capped with H. Its top was annealed with the learned potential PET-MAD-S 1.6, and r²SCAN+rVV10 then chose among several forms. For this record DFT relaxed all but the 48 held atoms of the slab's 122 (Si₃₆N₅₃H₃₁O₂), in a periodic cell of 11.56 by 11.56 Å at 98° (1.32 nm²) that is 22.5 Å high. The cell's sides and the held atoms' places were set beforehand, with our DFT code, another plane-wave PAW code.", "dft": "Plane-wave PAW DFT in VASP 6.6.1, with a cutoff of 500 eV, the Γ point alone, Gaussian smearing of 0.01 eV and a dipole correction. Each gas is one molecule in a box, at the same cutoff. The PAW datasets are VASP's H_GW, N_GW_new, O_GW_new and Si, whose projectors are applied in real space on slabs. Structures were converged on r²SCAN+rVV10's own forces, to 0.03 eV/Å unless a doubt says otherwise, by our optimiser, in which a learned potential only chooses the next point. Each energy is then a single point from a fresh start, with its total moment held at a whole number. Where a closed shell on a slab had orbitals that polarise easily, or a narrow gap, a start with opposed moments was tried too, and a triplet if that won, if the gap was narrow or, in r²SCAN+rVV10, if one atom had filled and empty levels close together. A molecule with a small gap was tried at other total moments. Other methods began from r²SCAN+rVV10's moments, and on a slab kept an open shell's total. The lowest state is given, and that search can miss a lower one. The values in HSE06-D3(BJ), rev-vdW-DF2 and RPBE are such single points on r²SCAN+rVV10's structures, and not those methods' own minima or saddles. RPBE has no dispersion term, so can put a state that dispersion binds, as it does a large adsorbed molecule, far too high. Short launches in RPBE start each run, seed its spins, and print the charges of r²SCAN+rVV10's orbitals, which they then hold still. Their energies and forces, of which VASP can warn, aren't used. HSE06's exact exchange is on VASP's coarser grid (PRECFOCK = Fast), which by an estimate puts about 1% of such cases off by 0.02 to 0.05 eV, or over 10% of a small value.", "search": "Paths were searched with the potential PET-MAD (PET-MAD-S 1.6, learned from r²SCAN without spin), with D3(BJ) added. From 4 choices of reacting atoms it relaxed 166 poses with the bonds half made, tried to climb from 16 of them to saddles, and drove the bonds from 16 other starts, and found 11 paths, repeats included. 5 of the lowest paths were then tried in DFT. The record gives one that runs downhill from the gas if there is one, and otherwise the lowest, preferring those without side reactions. Each saddle has a negative curvature in DFT, and was followed down on both sides. A lower path, or another reaction altogether, may exist. Any barrier between the gas and the path's start wasn't searched for in DFT. Beside those counts, a second search from 30 new starts, with another learned potential, offered DFT two further paths. The lowest product was also sought by a second search, from new starts. Paths were only sought at the bonds that have a relay nearby, but products at any of the site's like bonds.", "clusters": "A value “on a cluster” is the slab's in HSE06-D3(BJ), plus the named method's less HSE06-D3(BJ)'s on H15N5O3Si3, which is cut from each structure around the reacting atoms, with H on its 9 cut bonds. A gas is its own cluster. Those runs are PySCF's, all-electron and scalar-relativistic (X2C), with density fitting and no counterpoise correction. The functionals are in x2c-TZVPPall with added diffuse functions, and the VV10 and rVV10 terms are evaluated on densities that were converged without them. CCSD(T) is on restricted Hartree–Fock orbitals in x2c-TZVPPall, with a frozen core, and without the empty natural orbitals that MP2 and HSE06 hardly fill. MP2 adds those orbitals and the step to x2c-QZVPPall with diffuse functions, without extrapolating. Whatever the cluster leaves out, such as most of a molecule's binding by dispersion, stays the hybrid's. As a test of the cut, the change from r²SCAN+rVV10 to HSE06-D3(BJ) in the barrier differs by 0.00 eV between cluster and slab, or 0% of that value. In six steps of deposition, ωB97M-V's values on a cluster lay a mean 0.07 eV (6%) from its values on the whole slab in our DFT code, mostly binding more, and 0.19 eV (25%) for one adsorption.", "zero_point_terms": "They are harmonic, from the vibrations of 15 atoms at and around the reacting bonds, with all the others held. DFT's are from central differences of 0.03 Å, which soften the turning of an X–H, so that a free H₂'s or HF's reads up to about 200i cm⁻¹. "}, "known_errors": ["Where 17 saddles from the same search were set against experiments, mostly for small molecules on silicon and metals, r²SCAN+rVV10's energy from the gas was off by 0.38 eV on average (70% of their mean size), and too low in 16. Against seven measured activation energies of eliminations from silanes, halodisilanes and germanes in the gas, r²SCAN+rVV10 with zero-point terms was off by 0.18 eV on average (8%), and missed our mark on the changes between like reactions (0.28 eV off, or about 100% of their mean size). On those molecules ωB97M-V (7%) and CCSD(T) (5%) met our marks. The highest step of one atom's removal didn't predict the measured activation energies of eight whole etches of Si and SiO₂, and missed our mark. Three of those, all by halogens or their atoms, had a stage for which no path to a stable product was found, and the other five were off by 0.8 eV on average (about 80%). These checks, and any counts of repeated searches, are from calculations in our DFT code, another code. The quickest 26 of 28 steps that were searched afresh in both codes had the same sort of outcome, though in one a search found only a part of the path. Their r²SCAN+rVV10 barriers and other energies differed by a mean 0.018 eV (under 2%), and by at most 0.05 eV but for two reaction energies (0.13 and 0.28 eV), whose searches probably found different products. The other 2 weren't compared.", "In a random 44 steps with a whole barrier, a harder search from another seed moved that by a mean 0.04 eV (3%), and lowered no highest saddle by over 0.05 eV, but in two it found only a barrier 0.3 or 0.5 eV (5 or 48%) higher. Of eight with a partial or stray path, it lowered one by 1.05 eV (75% of those barriers' mean). Of 11 with no barrier, it gave a saddle in one. ", "Energies are electronic ones, extrapolated to no smearing, with no zero-point, thermal or entropy terms and no spin–orbit coupling. They hold for this slab and coverage, and the slab's size wasn't varied for this case.", "A surface that earlier steps prepared may not be in its lowest form. "], "reacting_bonds": {"mechanism_searched": "The reacting Si atom gains OH, and the N atom from which it parts gains H. The proton goes by way of a neighbouring group of the surface, which takes it and gives up one of its own.", "site_and_mechanism": "by a relay", "bonds_to_form": ["Si79–O123", "N103–H124", "N67–H112"], "bonds_to_break": ["O123–H124", "N103–H112", "Si79–N67"]}, "outcome": "Three saddles were found on the path.", "values": [{"quantity": "barrier", "definition": "The energy of saddle 3 less that of the adsorbed complex. It's the path's largest rise from a minimum to a later saddle. The path itself starts 0.10 eV above the latter, and no barrier between those two was calculated.", "eV": {"r²SCAN+rVV10": 1.84, "CCSD(T) on a cluster": 2.06, "HSE06-D3(BJ)": 1.92, "rev-vdW-DF2": 1.88, "RPBE": 1.93, "ωB97M-V on a cluster": 2.0}, "agreement": "The slab's 3 methods with dispersion span 0.08 eV, or 4% of r²SCAN+rVV10's value.", "zero_point_term_to_add_eV": {"r²SCAN+rVV10": -0.09}}, {"quantity": "saddle's energy from the gas", "definition": "The energy of saddle 3 less that of the reactants apart. It's negative where the saddle lies below the gas's level.", "eV": {"r²SCAN+rVV10": 1.17, "CCSD(T) on a cluster": 1.47, "HSE06-D3(BJ)": 1.3, "rev-vdW-DF2": 1.25, "RPBE": 1.67, "ωB97M-V on a cluster": 1.39}, "agreement": "The slab's 3 methods with dispersion agree on the sign, and span 0.13 eV, or 11% of r²SCAN+rVV10's value. RPBE, without dispersion, has the same sign as r²SCAN+rVV10.", "zero_point_term_to_add_eV": {"r²SCAN+rVV10": -0.01}}, {"quantity": "reverse barrier", "definition": "The energy of saddle 3 less that of the path's end. It's the largest such rise on the way back from the path's end.", "eV": {"r²SCAN+rVV10": 1.53, "CCSD(T) on a cluster": 1.67, "HSE06-D3(BJ)": 1.53, "rev-vdW-DF2": 1.44, "RPBE": 1.49, "ωB97M-V on a cluster": 1.64}, "agreement": "The slab's 3 methods with dispersion span 0.09 eV, or 6% of r²SCAN+rVV10's value.", "zero_point_term_to_add_eV": {"r²SCAN+rVV10": -0.11}}, {"quantity": "adsorption energy", "definition": "The energy of the adsorbed complex less that of the reactants apart. It's negative where the gas binds, before it reacts. Only places near the reacting sites were searched.", "eV": {"r²SCAN+rVV10": -0.66, "CCSD(T) on a cluster": -0.6, "HSE06-D3(BJ)": -0.62, "rev-vdW-DF2": -0.63, "RPBE": -0.26, "ωB97M-V on a cluster": -0.61}, "agreement": "The slab's 3 methods with dispersion agree on the sign, and span 0.04 eV, or 6% of r²SCAN+rVV10's value. RPBE, without dispersion, has the same sign as r²SCAN+rVV10.", "zero_point_term_to_add_eV": {"r²SCAN+rVV10": 0.08}}, {"quantity": "reaction energy", "definition": "The energy of the path's end less that of the reactants apart. It's negative where the step releases energy. The product is the minimum in which this path ends, and may not be the lowest.", "eV": {"r²SCAN+rVV10": -0.35, "CCSD(T) on a cluster": -0.2, "HSE06-D3(BJ)": -0.23, "rev-vdW-DF2": -0.19, "RPBE": 0.18, "ωB97M-V on a cluster": -0.25}, "agreement": "The slab's 3 methods with dispersion agree on the sign, and span 0.16 eV, or 46% of r²SCAN+rVV10's value. RPBE, without dispersion, has the opposite sign to r²SCAN+rVV10.", "zero_point_term_to_add_eV": {"r²SCAN+rVV10": 0.11}}, {"quantity": "reaction energy to the lowest product found", "definition": "The same equation's energy, to the lowest product of a separate search over sites and conformers, which a learned potential proposed and DFT relaxed. No path to that product was calculated. This case's series take this value. Its route or site: by a relay. In it N69 is bonded to H114, Si81 and Si51; Si79 is bonded to O123, O120, O118 and N67; N104 is bonded to H111, H124 and Si81; H114 is bonded to N69; O123 is bonded to H125 and Si79; H124 is bonded to N104.", "eV": {"r²SCAN+rVV10": -0.57, "HSE06-D3(BJ)": -0.45, "rev-vdW-DF2": -0.39, "RPBE": -0.02}, "agreement": "The slab's 3 methods with dispersion agree on the sign, and span 0.18 eV, or 32% of r²SCAN+rVV10's value."}], "rate_constants": {"about": "log₁₀ of rates in s⁻¹ over one saddle at one site, by harmonic transition-state theory. Each takes its method's energies, and r²SCAN+rVV10's quantum vibrations of the atoms that the zero-point terms cover, with those under 50 cm⁻¹ raised to that. The spread is that of the methods with dispersion. It isn't the whole error, since tunnelling, other paths, anharmonic motion and the other atoms' entropy are left out. None is given where a barrier is too low for the theory, or from a molecule that the method binds by under 3kT. They haven't been checked against measurements, and aren't rates of growth or etching.", "tables": [{"of": "From the gas over saddle 3. It's for a free site and an ideal gas at 1 Torr, and holds while adsorbed molecules mostly desorb again. None is given where they would mostly fill the site.", "rates": [{"celsius": 25, "log10_per_second": {"r²SCAN+rVV10": null, "CCSD(T) on a cluster": -22.1, "HSE06-D3(BJ)": -19.3, "rev-vdW-DF2": -18.4, "RPBE": -25.6, "ωB97M-V on a cluster": -20.9}}, {"celsius": 250, "log10_per_second": {"r²SCAN+rVV10": -8.8, "CCSD(T) on a cluster": -11.6, "HSE06-D3(BJ)": -10.1, "rev-vdW-DF2": -9.5, "RPBE": -13.6, "ωB97M-V on a cluster": -10.9}, "spread_in_decades": 2.8}, {"celsius": 600, "log10_per_second": {"r²SCAN+rVV10": -4.2, "CCSD(T) on a cluster": -5.9, "HSE06-D3(BJ)": -5.0, "rev-vdW-DF2": -4.7, "RPBE": -7.1, "ωB97M-V on a cluster": -5.5}, "spread_in_decades": 1.7}]}, {"of": "From the adsorbed complex over saddle 3. The molecule can desorb instead, so this doesn't rank gases by how readily they react.", "rates": [{"celsius": 25, "log10_per_second": {"r²SCAN+rVV10": -17.3, "CCSD(T) on a cluster": -21.1, "HSE06-D3(BJ)": -18.8, "rev-vdW-DF2": -18.0, "RPBE": -18.9, "ωB97M-V on a cluster": -20.1}, "spread_in_decades": 3.8}, {"celsius": 250, "log10_per_second": {"r²SCAN+rVV10": -4.6, "CCSD(T) on a cluster": -6.8, "HSE06-D3(BJ)": -5.4, "rev-vdW-DF2": -5.0, "RPBE": -5.5, "ωB97M-V on a cluster": -6.2}, "spread_in_decades": 2.2}, {"celsius": 600, "log10_per_second": {"r²SCAN+rVV10": 2.1, "CCSD(T) on a cluster": 0.8, "HSE06-D3(BJ)": 1.6, "rev-vdW-DF2": 1.9, "RPBE": null, "ωB97M-V on a cluster": 1.2}, "spread_in_decades": 1.3}]}, {"of": "Backwards from the path's end over saddle 3.", "rates": [{"celsius": 25, "log10_per_second": {"r²SCAN+rVV10": -11.2, "CCSD(T) on a cluster": -13.6, "HSE06-D3(BJ)": -11.3, "rev-vdW-DF2": -9.8, "RPBE": -10.6, "ωB97M-V on a cluster": -13.1}, "spread_in_decades": 3.8}, {"celsius": 250, "log10_per_second": {"r²SCAN+rVV10": -0.8, "CCSD(T) on a cluster": -2.2, "HSE06-D3(BJ)": -0.9, "rev-vdW-DF2": 0.0, "RPBE": -0.5, "ωB97M-V on a cluster": -1.9}, "spread_in_decades": 2.2}, {"celsius": 600, "log10_per_second": {"r²SCAN+rVV10": 4.7, "CCSD(T) on a cluster": 3.9, "HSE06-D3(BJ)": 4.7, "rev-vdW-DF2": 5.2, "RPBE": 4.9, "ωB97M-V on a cluster": 4.1}, "spread_in_decades": 1.3}]}]}, "notes": ["Where two minima follow each other on the path, the saddle between them wasn't located. They can differ in conformation or in bonding."], "states": {"about": "All of these are r²SCAN+rVV10's, unless a key names another method. An atom's number is its place in the cell, and a bonded neighbour is any atom within about 1.3 times the sum of the covalent radii, which at a saddle can be a mere contact. Energies count from the surface before the step, with any arriving gas far away. An imaginary wavenumber is from DFT's curvature along a direction that the optimiser's model gave, so its size is roughly a lower limit. Stiff vibrations are the harmonic ones above 1300 cm⁻¹, of the atoms around the reacting bonds alone. A slab's gap and edges are those of the whole thin slab at its k-points, surface states and underside included, so they aren't the material's own. Where a molecule has no bound empty level, its LUMO is a state of its box. The dipole is the whole cell's, and is positive where its positive end is on top. Bader's charges are from VASP's smooth valence density, in basins that critic2 found, and in tests lay up to 0.23 e from those of our DFT code (about 6% of Si's, and 10% of H's). ", "in_order": [{"state": "the surface before the step", "is": "a minimum", "lengths_Å": {"N67–H112": 3.06, "N103–H112": 1.02, "Si79–N67": 1.76}, "stiff_vibrations_per_cm": [1585, 3278, 3357, 3465, 3537], "bonded_neighbours_Å": {"N67": "Si80 1.74, Si49 1.74, Si79 1.76", "Si79": "O120 1.62, O118 1.64, N67 1.76, N69 1.78", "N103": "H113 1.02, H112 1.02, Si80 1.73", "H112": "N103 1.02"}, "bader_charges_e": {"N67": -2.32, "Si79": 3.14, "N103": -1.66, "H112": 0.46}, "gap_eV": {"r²SCAN+rVV10": 4.3, "HSE06-D3(BJ)": 4.92}, "band_edges_from_the_vacuum_eV": {"r²SCAN+rVV10": {"highest_filled": -5.21, "lowest_empty": -0.91}, "HSE06-D3(BJ)": {"highest_filled": -5.86, "lowest_empty": -0.94}}, "dipole_e_Å": 0.37}, {"state": "the arriving gas", "is": "a molecule of H₂O", "lengths_Å": {"O123–H124": 0.96}, "stiff_vibrations_per_cm": [1629, 3778, 3882], "bonded_neighbours_Å": {"O123": "H124 0.96, H125 0.96", "H124": "O123 0.96"}, "bader_charges_e": {"O123": -1.25, "H124": 0.62}, "homo_lumo_gap_eV": {"r²SCAN+rVV10": 7.19, "HSE06-D3(BJ)": 7.95}}, {"state": "the adsorbed complex", "is": "a minimum off the path, the lowest that was found with the gas whole, which may lie at another site", "energy_eV": -0.66, "lengths_Å": {"O123–H124": 0.96, "H125–O118": 1.76, "O123–H99": 2.13}, "stiff_vibrations_per_cm": [1585, 1654, 3149, 3268, 3347, 3463, 3535, 3815], "bonded_neighbours_Å": {"H99": "N75 1.01", "O118": "H119 0.99, Si79 1.65", "O123": "H124 0.96, H125 0.99", "H124": "O123 0.96", "H125": "O123 0.99"}, "bader_charges_e": {"H99": 0.48, "O118": -1.49, "O123": -1.29, "H124": 0.61, "H125": 0.66, "sum over the atoms from the gas": -0.02}, "gap_eV": {"r²SCAN+rVV10": 4.26, "HSE06-D3(BJ)": 4.87}, "dipole_e_Å": 0.46}, {"state": "the path's start", "is": "a minimum", "energy_eV": -0.56, "lengths_Å": {"Si79–O123": 3.46, "N103–H124": 1.74, "N67–H112": 2.96, "O123–H124": 1.01, "N103–H112": 1.02, "Si79–N67": 1.75}}, {"state": "saddle 1", "is": "a saddle", "energy_eV": 0.51, "lengths_Å": {"Si79–O123": 2.06, "N103–H124": 1.21, "N67–H112": 3.15, "O123–H124": 1.27, "N103–H112": 1.02, "Si79–N67": 1.82}, "angles_deg": {"H124–O123–Si79": 99, "N67–Si79–O123": 85, "O123–H124–N103": 162, "H112–N103–H124": 105, "N103–H112–N67": 59, "Si79–N67–H112": 76}, "imaginary_wavenumber_per_cm": 319, "stiff_vibrations_per_cm": [1515, 1611, 1714, 3173, 3278, 3504, 3761, 3765], "bonded_neighbours_Å": {"N67": "Si80 1.72, Si49 1.75, Si79 1.82", "Si79": "O120 1.64, O118 1.69, O123 2.06, N67 1.82, N69 1.91", "N103": "H112 1.02, H113 1.03, H124 1.21, Si80 1.79", "H112": "N103 1.02", "O123": "H125 0.96, Si79 2.06", "H124": "N103 1.21"}, "bader_charges_e": {"N67": -2.28, "Si79": 3.13, "N103": -1.64, "H112": 0.48, "O123": -1.33, "H124": 0.58, "sum over the atoms from the gas": -0.16}, "gap_eV": {"r²SCAN+rVV10": 3.69, "HSE06-D3(BJ)": 4.27}, "dipole_e_Å": 0.86}, {"state": "intermediate 1", "is": "a minimum", "energy_eV": 0.45, "lengths_Å": {"Si79–O123": 1.84, "N103–H124": 1.06, "N67–H112": 3.1, "O123–H124": 1.62, "N103–H112": 1.02, "Si79–N67": 1.86}}, {"state": "intermediate 2", "is": "a minimum", "energy_eV": 0.41, "lengths_Å": {"Si79–O123": 1.78, "N103–H124": 1.05, "N67–H112": 3.05, "O123–H124": 1.71, "N103–H112": 1.02, "Si79–N67": 1.93}}, {"state": "saddle 2", "is": "a saddle", "energy_eV": 0.44, "lengths_Å": {"Si79–O123": 1.7, "N103–H124": 1.03, "N67–H112": 2.95, "O123–H124": 2.02, "N103–H112": 1.03, "Si79–N67": 2.19}, "angles_deg": {"H124–O123–Si79": 100, "N67–Si79–O123": 83, "O123–H124–N103": 140, "H112–N103–H124": 103, "N103–H112–N67": 67, "Si79–N67–H112": 70}, "bonded_neighbours_Å": {"N67": "Si80 1.67, Si49 1.70, Si79 2.19", "Si79": "O120 1.65, O123 1.70, O118 1.74, N69 1.85, N67 2.19", "N103": "H112 1.03, H124 1.03, H113 1.03, Si80 1.85", "H112": "N103 1.03", "O123": "H125 0.98, Si79 1.70", "H124": "N103 1.03"}, "bader_charges_e": {"N67": -2.23, "Si79": 3.12, "N103": -1.58, "H112": 0.53, "O123": -1.49, "H124": 0.53, "sum over the atoms from the gas": -0.3}, "gap_eV": {"r²SCAN+rVV10": 3.93, "HSE06-D3(BJ)": 4.51}, "dipole_e_Å": 0.73}, {"state": "intermediate 3", "is": "a minimum", "energy_eV": 0.17, "lengths_Å": {"Si79–O123": 1.61, "N103–H124": 1.02, "N67–H112": 2.82, "O123–H124": 2.73, "N103–H112": 1.03, "Si79–N67": 3.0}}, {"state": "intermediate 4", "is": "a minimum", "energy_eV": 0.17, "lengths_Å": {"Si79–O123": 1.61, "N103–H124": 1.03, "N67–H112": 2.82, "O123–H124": 4.33, "N103–H112": 1.02, "Si79–N67": 3.0}}, {"state": "saddle 3", "is": "a saddle", "energy_eV": 1.17, "lengths_Å": {"Si79–O123": 1.61, "N103–H124": 1.01, "N67–H112": 1.41, "O123–H124": 3.86, "N103–H112": 1.29, "Si79–N67": 3.11}, "angles_deg": {"H124–O123–Si79": 99, "N67–Si79–O123": 69, "O123–H124–N103": 54, "H112–N103–H124": 129, "N103–H112–N67": 125, "Si79–N67–H112": 64}, "imaginary_wavenumber_per_cm": 1516, "stiff_vibrations_per_cm": [1403, 1556, 1840, 2911, 3453, 3466, 3575, 3807], "bonded_neighbours_Å": {"N67": "Si80 1.66, Si49 1.67", "Si79": "O123 1.61, O120 1.64, O118 1.68, N69 1.76", "N103": "H124 1.01, H113 1.02, H112 1.29, Si80 1.81", "H112": "N103 1.29, Si80 1.84", "O123": "H125 1.00, Si79 1.61", "H124": "N103 1.01"}, "bader_charges_e": {"N67": -2.13, "Si79": 3.17, "N103": -1.56, "H112": 0.49, "O123": -1.52, "H124": 0.46, "sum over the atoms from the gas": -0.39}, "gap_eV": {"r²SCAN+rVV10": 3.99, "HSE06-D3(BJ)": 4.58}, "dipole_e_Å": 0.69, "other_bonds_since_the_reactants": "Si80–H112 formed"}, {"state": "the path's end", "is": "a minimum", "energy_eV": -0.35, "lengths_Å": {"Si79–O123": 1.61, "N103–H124": 1.01, "N67–H112": 1.02, "O123–H124": 4.66, "N103–H112": 2.44, "Si79–N67": 3.23}, "stiff_vibrations_per_cm": [1581, 3003, 3412, 3450, 3488, 3605, 3812], "bonded_neighbours_Å": {"N67": "H112 1.02, Si80 1.70, Si49 1.71", "Si79": "O123 1.61, O120 1.63, O118 1.67, N69 1.76", "N103": "H124 1.01, H113 1.02, Si80 1.72", "H112": "N67 1.02", "O123": "H125 1.00, Si79 1.61", "H124": "N103 1.01"}, "bader_charges_e": {"N67": -2.01, "Si79": 3.17, "N103": -1.69, "H112": 0.47, "O123": -1.52, "H124": 0.44, "sum over the atoms from the gas": -0.4}, "gap_eV": {"r²SCAN+rVV10": 4.08, "HSE06-D3(BJ)": 4.69}, "dipole_e_Å": 0.56}]}, "structures": {"about": "Positions in Å of the reacting groups and the atoms that hold them, with the vacuum along +z. The minima and saddles are r²SCAN+rVV10's. The slab is periodic in its plane, so two bonded atoms may be printed a cell apart.", "the path's start": "Si49 3.89 9.94 11.32; N67 3.03 9.00 12.53; N69 0.89 10.87 12.53; Si79 1.95 9.92 13.55; Si80 3.51 7.38 12.90; N103 3.49 7.34 14.64; H112 2.57 7.50 15.05; H113 3.92 6.48 15.00; O118 2.77 11.03 14.46; O120 1.17 8.94 14.59; O123 5.02 9.56 15.10; H124 4.51 8.69 15.02; H125 5.44 9.55 15.97", "saddle 1": "Si49 3.88 9.94 11.34; N67 3.06 9.03 12.58; N69 0.93 10.82 12.56; Si79 2.13 10.00 13.80; Si80 3.49 7.38 12.81; N103 3.33 7.13 14.57; H112 2.37 6.97 14.86; H113 3.97 6.38 14.87; O118 2.43 11.52 14.50; O120 1.18 9.04 14.72; O123 3.64 9.50 15.10; H124 3.60 8.24 14.97; H125 3.25 9.63 15.97", "saddle 2": "Si49 3.84 9.92 11.32; N67 2.95 8.99 12.42; N69 0.88 10.85 12.55; Si79 1.98 10.27 13.92; Si80 3.46 7.43 12.72; N103 3.37 7.38 14.57; H112 2.40 7.44 14.87; H113 3.90 6.56 14.92; O118 1.58 11.72 14.80; O120 1.24 9.04 14.74; O123 3.53 10.26 14.62; H124 3.78 8.27 14.88; H125 4.16 10.62 13.96", "saddle 3": "Si49 3.85 9.91 11.33; N67 3.08 8.91 12.42; N69 0.82 11.05 12.71; Si79 1.63 10.95 14.27; Si80 3.50 7.33 12.72; N103 3.37 7.71 14.48; H112 3.36 8.81 13.80; H113 2.45 7.73 14.91; O118 1.04 12.32 15.04; O120 1.20 9.60 15.09; O123 3.23 11.07 14.43; H124 4.08 7.37 15.12; H125 3.82 11.18 13.62", "the path's end": "Si49 3.88 9.94 11.31; N67 3.14 8.92 12.46; N69 0.82 11.09 12.73; Si79 1.60 11.08 14.31; Si80 3.52 7.32 12.92; N103 3.29 7.37 14.62; H112 3.06 9.43 13.34; H113 2.59 8.03 14.95; O118 1.03 12.47 15.03; O120 1.22 9.74 15.15; O123 3.21 11.10 14.41; H124 3.22 6.49 15.11; H125 3.78 11.33 13.62"}, "run_times": ["relaxations with the learned potential PET-MAD and D3(BJ), 2 runs (119 to 122 atoms): 103 to 692 s each on 8 vCPUs (AMD EPYC).", "search for the lowest product with the learned potential PET-MAD and D3(BJ), 3 runs (122 to 125 atoms): 597 to 820 s each on 16 vCPUs (AMD EPYC, Intel Xeon).", "search for the step's paths with the learned potential PET-MAD and D3(BJ) (125 atoms): 7,154 s on 16 vCPUs (AMD EPYC).", "starts for a second search with the learned potential PET-MAD and D3(BJ) (125 atoms): 585 s on 8 vCPUs (AMD EPYC).", "searches for saddles and their ends with a learned potential, and not DFT (125 atoms): 128 s on one shared H100.", "single points on a second search's paths with the learned potential PET-MAD and D3(BJ) (125 atoms): 179 s on 4 vCPUs (AMD EPYC).", "first guesses at the step's saddles with the learned potential PET-MAD and D3(BJ) (125 atoms): 393 s on 16 vCPUs (Intel Xeon).", "relaxations with a learned potential, and not DFT (125 atoms): 61 s on one shared H100.", "checks of the proposed structures with the learned potential PET-MAD and D3(BJ) (125 atoms): 22 s on 8 vCPUs (Intel Xeon).", "single points of a molecule or a capped cluster in HSE06-D3(BJ), ωB97M-V, r²SCAN+rVV10, in a triple-zeta basis, in PySCF, 2 runs (3 to 23 atoms): 12 to 172 s each on 8 vCPUs (AMD EPYC).", "CCSD(T) of a molecule or a capped cluster in a triple-zeta basis, with MP2 in a quadruple-zeta one, in PySCF, 6 runs (23 to 26 atoms): 1,313 to 2,942 s each on 16 vCPUs (AMD EPYC, Intel Xeon).", "CCSD(T) of a molecule or a capped cluster in a triple-zeta basis, with MP2 in a quadruple-zeta one, in PySCF (3 atoms): 6 s on 8 vCPUs (AMD EPYC).", "single points of a molecule or a capped cluster in HSE06-D3(BJ), ωB97M-V, r²SCAN+rVV10, in a triple-zeta basis, in PySCF, 5 runs (26 atoms): 134 to 230 s each on 16 vCPUs (AMD EPYC, Intel Xeon)."]}